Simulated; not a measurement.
{"formula": "BaMgCu", "space_group": "I4/mmm", "property": "Bader charges", "method": {"name": "r²SCAN, with Bader's analysis of the density", "program": "our DFT code", "known_error": "In our tests on over 100 crystals, our DFT code's and VASP's mean charges of an element differed by 0.01 e in the median, and by about 0.3 e at most, in perchlorates, where our DFT code's match a calculation with all the electrons."}, "notes": ["A Bader charge is not an oxidation state: in a salt it's usually smaller, and in an alloy it also counts how the atoms share the space.", "Our own script averages the atoms' charges, and gives any maximum of the density on a bond between two like atoms of a non-metal or metalloid to those atoms.", "Electrons between the atoms, as in an electride, count as an atom's unless the density has a maximum there."], "values": {"mean_charges_e": {"Ba": 0.95, "Mg": 1.17, "Cu": -2.12}, "mean_basin_volumes_Å3": {"Ba": 40.4, "Mg": 10.9, "Cu": 42.7}}, "structure": {"cell": {"a": 4.389, "c": 19.508}, "sites": [["Ba", "4e", 0, 0, 0.1563], ["Mg", "4c", 0, 0.5, 0], ["Cu", "4e", 0, 0, 0.4191]], "relaxed_in": "r²SCAN", "starting_structure": "a calculated one from the Alexandria database"}, "ground_state": {"method": "r²SCAN", "program": "our DFT code", "energy_above_hull_meV_per_atom": 84, "magnetic_order": "none"}, "run_times": {"this_property": ["Our DFT code, r²SCAN single point with Bader charges (6 atoms, 512 k-points): 22 s on 4 vCPUs (AMD EPYC)."]}}